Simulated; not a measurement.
{"formula": "Co3InSn5", "space_group": "C2/m", "property": "relaxed structure and formation energy", "method": {"name": "r²SCAN", "program": "dft", "known_error": "On magnetic metals in our tests, it missed measured formation enthalpies by 0.08 eV per atom and volumes by 2% on average. Its competing phases and elements may have used any of our builds. Put on one zero, their energies agreed within 0.13 meV per atom in nine of ten, but about one magnetic run in fifty ended in another state."}, "notes": ["A learned potential took the relaxation's first steps, and DFT finished it. No distortion of lower symmetry was looked for, except any that an order of spins or orbitals brings, so the crystal may be unstable against one.", "The values with spin–orbit coupling rest on a further run, with no atom moved and the spins started along c. All the others leave it out.", "The hull is built from a list of measured and predicted phases of these elements, in the same method. Most of those were relaxed by a learned potential and then loosely by DFT, which in a few left the potential's cell as it was.", "In our tests the cohesive energies of 22 transition metals missed by 0.4 eV per atom on average, and a compound carries its elements' errors in proportion.", "The states at the Fermi level are averaged over about 0.1 eV.", "A label such as Co1 counts that element's sites, in the structure's order.", "Our list of phases has no other structure of this formula, so none was compared.", "r²SCAN puts the magnetic metals Cr, Fe and Co too low in energy beside many of their compounds, so one that has been made can seem unstable, most of all where that element is among its competing phases. In our tests, the formation energies of CoSb, Co₂P, Zr₂Co, HfCo₂, FeGe, FeSi and Cr₃Si lay about 0.1 to 0.2 eV per atom above measured ones, but those of Pt's alloys with Cr or Fe (CrPt₃, FePt, FePt₃ and Fe₃Pt) lay about as far below. r²SCAN puts grey tin, the reference for Sn, about 0.1 eV per atom too far below white tin, the metal (against the real difference in Mehl et al., arXiv:2010.07168). So a metal's formation energy can be about 0.1 eV too high for each Sn atom, as our fit to measured intermetallics also finds, with a wide scatter. That changes its energy above the hull only where elemental Sn is a competing phase.", "r²SCAN can give a metal moments that are too large, or that the real one lacks, and can choose the wrong order."], "structure": {"cell": {"a": 11.085, "b": 8.77, "c": 9.471, "beta": 122.51}, "sites": [["Co", "2a", 0, 0, 0], ["Co", "2c", 0, 0, 0.5], ["Co", "4i", 0.333, 0, 0.8337], ["Co", "4i", 0.3394, 0, 0.334], ["In", "4i", 0.0966, 0, 0.3132], ["Sn", "4g", 0, 0.2822, 0], ["Sn", "4i", 0.2372, 0, 0.022], ["Sn", "4i", 0.4234, 0, 0.6414], ["Sn", "8j", 0.1627, 0.2164, 0.6645]], "relaxed_in": "r²SCAN", "before_relaxation": {"source": "a calculated one from the Alexandria database", "space_group": "C2/m", "cell": {"a": 11.16, "b": 8.762, "c": 9.488, "beta": 121.83}, "sites": [["Co", "2a", 0, 0, 0], ["Co", "2c", 0, 0, 0.5], ["Co", "4i", 0.3304, 0, 0.8326], ["Co", "4i", 0.3432, 0, 0.3366], ["In", "4i", 0.0987, 0, 0.3129], ["Sn", "4g", 0, 0.2852, 0], ["Sn", "4i", 0.2366, 0, 0.0238], ["Sn", "4i", 0.4227, 0, 0.6425], ["Sn", "8j", 0.1615, 0.2152, 0.6663]]}}, "values": {"formation_energy_eV_per_atom": 0.079, "energy_above_hull_meV_per_atom": 80, "cohesive_energy_eV_per_atom": 3.57, "band_gap_eV": 0.0, "states_at_fermi_level_per_eV_per_atom": 0.15, "unenhanced_sommerfeld_coefficient_mJ_per_K2_per_mol_of_atoms": 0.36, "density_g_per_cm3": 7.57, "volume_Å3_per_atom": 21.57, "magnetic_order": "ferromagnetic", "kind_of_order_is_decided_in_this_method": true, "net_moment_μB_per_formula_unit": 2.05, "formation_energy_with_spin_orbit_eV_per_atom": 0.079, "band_gap_with_spin_orbit_eV": 0.0, "states_at_fermi_level_with_spin_orbit_per_eV_per_atom": 0.16, "dimensions_of_bonding": 3, "is_polar": false, "nearest_neighbours_Å": {"Co–Sn": 2.48, "Co–In": 2.51}, "neighbours": {"Co1 and Co2": "4 Sn at 2.48 to 2.52 Å and 2 In at 2.51 to 2.56 Å", "Co3": "6 Sn at 2.51 to 2.55 Å [octahedron, angles 83 to 98°]", "Co4": "5 Sn at 2.49 to 2.54 Å and 1 In at 2.59 Å", "In": "3 Co (1 at 2.51, 1 at 2.56 and 1 at 2.59 Å)", "Sn1, Sn2, Sn3 and Sn4": "3 Co at 2.48 to 2.55 Å"}, "shortest_distances_of_other_pairs_Å": {"Co–Co": 3.25, "Sn–Sn": 3.26, "In–Sn": 3.27}, "lowest_mixture_of_other_formulas": [{"formula": "Sn", "share_of_atoms": 0.556}, {"formula": "Co", "share_of_atoms": 0.296}, {"formula": "CoIn3", "space_group": "P4_2/mnm", "share_of_atoms": 0.148, "formation_energy_eV_per_atom": -0.011, "structure_is_from": "the Materials Project"}], "energy_above_that_mixture_meV_per_atom": 80}, "notes_on_the_results": {"notes": ["The formation energy is relative to ferromagnetic fcc Co (lower in r²SCAN than its usual form), tetragonal In and grey Sn.", "Its electrons could fill whole bands, but these overlap the next by at least 1.22 eV."]}, "run_times": {"relaxation_and_ground_state": ["The learned potential PET-OMat, first guess at the structure, which DFT may not use (18 atoms): 16 s on 4 vCPUs (AMD EPYC).", "r²SCAN single point (18 atoms, 36 k-points, spin-polarised): 78 s on 4 vCPUs (Intel Xeon).", "r²SCAN single point, 36 runs: from 17 s (18 atoms, 144 k-points, spin-polarised, light settings) to 7.5 min (72 atoms, 60 k-points, spin-polarised) on 16 vCPUs, summing to 43 min.", "r²SCAN relaxation, 4 runs (spin-polarised): from 85 s (18 atoms, 245 k-points, 4 steps) to 2.3 min (36 atoms, 120 k-points, 4 steps) on 16 vCPUs (Intel Xeon), summing to 7.6 min.", "r²SCAN single point (18 atoms, 144 k-points, spin-polarised, light settings): 17 min on 16 vCPUs (Intel Xeon).", "r²SCAN single point with band energies (18 atoms, 240 k-points, bands at 164 k-points, spin-polarised): 2.1 min on 16 vCPUs (Intel Xeon).", "r²SCAN single point with density of states (18 atoms, 48 k-points, 384-point k-mesh for the density of states, spin-polarised): 42 s on 16 vCPUs (Intel Xeon).", "r²SCAN+SOC single point with density of states (18 atoms, 48 k-points, 384-point k-mesh for the density of states): 2.4 min on 16 vCPUs (Intel Xeon).", "Together these used 19 vCPU-hours."]}}